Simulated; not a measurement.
{"formula": "Sr3CaSe4", "space_group": "Cmmm", "property": "shifts of the vibrations at Γ with pressure", "method": {"name": "harmonic modes at Γ, from force constants by displacements in r²SCAN+rVV10, in cells with 2% less and more volume, with the shape and atoms relaxed", "program": "The DFT code, with our own scripts for the modes and their slopes", "known_error": "In our tests on 14 insulators without moments, half of 62 measured slopes, all under 10 cm⁻¹ per GPa, were met within 0.4, and nine in ten within 1.1."}, "notes": ["A Grüneisen parameter is −d ln ν/d ln V, and a slope is that times the frequency over the bulk modulus, both at zero pressure and 0 K.", "In our tests, two codes' Grüneisen parameters differed by up to 0.15 for lines above 170 cm⁻¹, and mostly by up to 0.4 for those from 90 to 150, and none under 90 was compared. For a line near 90 cm⁻¹ that pressure softens fast, they were −5.9 and −4.4.", "Polar modes are taken at their transverse frequencies.", "The remaining notes are on the crystal's structure and ground state.", "The gap in r²SCAN+rVV10 is typically 20 to 30% too narrow, by our tests."], "structure": {"cell": {"a": 8.717, "b": 12.323, "c": 4.357}, "sites": [["Sr", "2a", 0, 0, 0], ["Sr", "4f", 0.25, 0.25, 0.5], ["Ca", "2b", 0.5, 0, 0], ["Se", "4h", 0.2585, 0, 0.5], ["Se", "4i", 0, 0.2544, 0]], "relaxed_in": "r²SCAN+rVV10", "starting_structure": "a calculated one from the Alexandria database"}, "values": {"highest_mode_slope_cm-1_per_GPa": 5.1, "highest_mode_gruneisen_parameter": 1.2, "least_gruneisen_parameter_of_modes_from_50_cm-1": -0.1, "modes": [{"frequency_cm-1": 71, "symmetry": "B3u", "allowed_in": "infrared", "gruneisen_parameter": -0.1, "slope_cm-1_per_GPa": -0.1, "kinetic_energy_and_motion": "Se 50%, Sr 46%"}, {"frequency_cm-1": 72, "symmetry": "B1u", "allowed_in": "infrared", "gruneisen_parameter": -0.1, "slope_cm-1_per_GPa": -0.1, "kinetic_energy_and_motion": "Se 50%, Sr 47%"}, {"frequency_cm-1": 106, "symmetry": "B2u", "allowed_in": "infrared", "gruneisen_parameter": 1.0, "slope_cm-1_per_GPa": 2.1, "kinetic_energy_and_motion": "Sr 75%, Se 23%"}, {"frequency_cm-1": 108, "symmetry": "Ag", "allowed_in": "Raman", "gruneisen_parameter": 1.9, "slope_cm-1_per_GPa": 4.3, "kinetic_energy_and_motion": "Se 100%"}, {"frequency_cm-1": 109, "symmetry": "B2g", "allowed_in": "Raman", "gruneisen_parameter": 1.9, "slope_cm-1_per_GPa": 4.3, "kinetic_energy_and_motion": "Se 100%"}, {"frequency_cm-1": 111, "symmetry": "Au", "allowed_in": "neither Raman nor infrared", "gruneisen_parameter": 1.9, "slope_cm-1_per_GPa": 4.4, "kinetic_energy_and_motion": "Sr 100%"}, {"frequency_cm-1": 112, "symmetry": "B3u", "allowed_in": "infrared", "gruneisen_parameter": 1.9, "slope_cm-1_per_GPa": 4.5, "kinetic_energy_and_motion": "Sr 85%"}, {"frequency_cm-1": 114, "symmetry": "B1u", "allowed_in": "infrared", "gruneisen_parameter": 1.9, "slope_cm-1_per_GPa": 4.6, "kinetic_energy_and_motion": "Sr 60%, Ca 24%, Se 16%; stretches Sr–Se"}, {"frequency_cm-1": 118, "symmetry": "B2u", "allowed_in": "infrared", "gruneisen_parameter": 1.1, "slope_cm-1_per_GPa": 2.7, "kinetic_energy_and_motion": "Sr 46%, Se 40%"}, {"frequency_cm-1": 129, "symmetry": "B3g", "allowed_in": "Raman", "gruneisen_parameter": 1.7, "slope_cm-1_per_GPa": 4.5, "kinetic_energy_and_motion": "Se 100%; stretches Sr–Se"}, {"frequency_cm-1": 130, "symmetry": "B1g", "allowed_in": "Raman", "gruneisen_parameter": 1.7, "slope_cm-1_per_GPa": 4.6, "kinetic_energy_and_motion": "Se 100%; stretches Sr–Se"}, {"frequency_cm-1": 143, "symmetry": "B3u", "allowed_in": "infrared", "gruneisen_parameter": 2.2, "slope_cm-1_per_GPa": 6.5, "kinetic_energy_and_motion": "Sr 50%, Se 36%; stretches Sr–Se"}, {"frequency_cm-1": 148, "symmetry": "Ag", "allowed_in": "Raman", "gruneisen_parameter": 1.1, "slope_cm-1_per_GPa": 3.4, "kinetic_energy_and_motion": "Se 100%"}, {"frequency_cm-1": 148, "symmetry": "B2u", "allowed_in": "infrared", "gruneisen_parameter": 2.2, "slope_cm-1_per_GPa": 6.7, "kinetic_energy_and_motion": "Sr 45%, Se 28%, Ca 27%"}, {"frequency_cm-1": 153, "symmetry": "B1u", "allowed_in": "infrared", "gruneisen_parameter": 2.4, "slope_cm-1_per_GPa": 7.7, "kinetic_energy_and_motion": "Ca 60%, Se 31%; stretches Ca–Se"}, {"frequency_cm-1": 157, "symmetry": "B3u", "allowed_in": "infrared", "gruneisen_parameter": 2.0, "slope_cm-1_per_GPa": 6.5, "kinetic_energy_and_motion": "Se 54%, Sr 46%; stretches Sr–Se"}, {"frequency_cm-1": 157, "symmetry": "B1u", "allowed_in": "infrared", "gruneisen_parameter": 2.1, "slope_cm-1_per_GPa": 6.8, "kinetic_energy_and_motion": "Se 51%, Sr 43%; stretches Sr–Se"}, {"frequency_cm-1": 159, "symmetry": "B1g", "allowed_in": "Raman", "gruneisen_parameter": 1.1, "slope_cm-1_per_GPa": 3.8, "kinetic_energy_and_motion": "Se 100%; stretches Sr–Se"}, {"frequency_cm-1": 165, "symmetry": "B2u", "allowed_in": "infrared", "gruneisen_parameter": 2.2, "slope_cm-1_per_GPa": 7.4, "kinetic_energy_and_motion": "Se 56%, Sr 42%; stretches Sr–Se"}, {"frequency_cm-1": 193, "symmetry": "B2u", "allowed_in": "infrared", "gruneisen_parameter": 1.26, "slope_cm-1_per_GPa": 5.0, "kinetic_energy_and_motion": "Ca 50%, Sr 49%; stretches Ca–Se"}, {"frequency_cm-1": 204, "symmetry": "B3u", "allowed_in": "infrared", "gruneisen_parameter": 1.2, "slope_cm-1_per_GPa": 5.1, "kinetic_energy_and_motion": "Ca 68%, Sr 30%; stretches Ca–Se"}], "bulk_modulus_GPa": 48, "percent_change_of_axes_for_1_percent_of_volume": {"a": 0.33, "b": 0.34, "c": 0.33}}, "ground_state": {"method": "r²SCAN+rVV10", "program": "dft", "energy_above_hull_meV_per_atom": 12, "magnetic_order": "none"}, "notes_on_the_results": {"notes": ["A separate calculation of its harmonic spectrum, by frozen waves, found no imaginary mode at its own wavevectors."]}, "run_times": {"this_property": ["r²SCAN+rVV10 relaxation in a fixed cell, 6 runs (8 atoms, 180 k-points): from 8 s (1 step) to 10 s (2 steps) on 16 vCPUs (AMD EPYC), summing to 54 s.", "r²SCAN+rVV10 finite-difference Γ-point phonons with their ground state, 3 runs (8 atoms, 54 k-points): 18 to 67 s each on 16 vCPUs, summing to 2.5 min.", "Together these used 54 vCPU-minutes."]}}